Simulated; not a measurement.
{"formula": "ZnTe", "space_group": "P6_3mc", "property": "point defect", "of": {"defect": "I on Te's site", "site": ["Te", "2b", "1/3", "2/3", 0.8438]}, "method": {"name": "HSE06 supercell at one k-point, with the atoms held where r²SCAN+rVV10 left them after a search in PBEsol, and corrected for its size", "program": "VASP 6.6.1, with our DFT code for the band gap and the permittivities, and pydefect 0.10.1 for the correction"}, "notes": ["Charges from +1 to −1 were calculated, in a supercell of 112 atoms whose images lie 11.4 Å apart. There, at one mean-value k-point, away from Γ, VASP relaxed 13 defect structures with PBEsol, and then, with r²SCAN+rVV10, the best at each charge that the defect held. A relaxation stops, often at its first step in the second functional, once it is predicted to gain under 4 meV more in the first or 8 meV in the second, and that gain is counted. One that runs out of steps may have up to 50 meV left. The size correction (after Kumagai and Oba) uses a static permittivity of 10.2 to 10.3 by axis. Of three sites it is on the one that is lowest at a charge of +1, by 0.02 and 0.03 eV in PBEsol. Its other charges were started only there, and on another site its levels may differ. Of the four sites that Te has, only three were calculated.", "Only the nearest neighbours are listed, so longer bonds may be left out.", "A shallow level's depth isn't the hybrid's own, since the model takes its mass and permittivity from the study in r²SCAN.", "The remaining notes are on the crystal's structure and ground state.", "A crystal with this formula and space group has been made, but this one began from another, predicted structure, and needn't have the same arrangement of atoms.", "The gap in r²SCAN+rVV10 is typically 20 to 30% too narrow, by our tests.", "With spin–orbit coupling a gap in r²SCAN+rVV10 is usually too narrow, so it needn't be nearer the real one than the gap without."], "caution": "Some of these results are doubtful; see the notes after them.", "values": {"host_band_gap_eV": 2.33, "stable_charges": [1, 0], "transition_levels": [{"charges": "+1/0", "above_valence_band_eV": 2.31, "below_conduction_band_eV": 0.02, "kind": "shallow donor"}]}, "structure": {"cell": {"a": 4.297, "c": 28.127}, "sites": [["Zn", "2a", 0, 0, 0], ["Zn", "2b", "1/3", "2/3", 0.1248], ["Zn", "2b", "1/3", "2/3", 0.3752], ["Zn", "2b", "1/3", "2/3", 0.7499], ["Te", "2a", 0, 0, 0.0936], ["Te", "2b", "1/3", "2/3", 0.2184], ["Te", "2b", "1/3", "2/3", 0.4687], ["Te", "2b", "1/3", "2/3", 0.8438]], "relaxed_in": "r²SCAN+rVV10", "starting_structure": "a guess, made by putting other elements into another crystal's structure, and relaxing or resizing it with learned potentials"}, "ground_state": {"method": "r²SCAN+rVV10", "program": "our DFT code", "energy_above_hull_meV_per_atom": 0, "magnetic_order": "none"}, "notes_on_the_results": {"notes": ["VASP then ran HSE06 on three of the defect's structures and on the perfect cell, with the atoms held. Those are the states that were stable in r²SCAN or might become so, and the hybrid hasn't tested any other charge. The valence-band top is the perfect cell's highest level, moved by r²SCAN's step from its k-point to the true top, and the gap of 2.3 eV is HSE06's by our DFT code. These values leave out spin–orbit coupling, which narrows the ground state's gap by 0.27 eV.", "As the Fermi level rises through the gap, the defect's charge goes from +1 to 0. (+1/0) is shallow: no deeper state of its electron was found, and a hydrogen-like model with a calculated band mass of 0.13 free-electron masses binds it by roughly 0.017 eV. No negative state was found to be stable in the gap (though the crossing (+1/−1) lies only 0.07 eV inside the conduction band).", "Counting from the valence-band top, the study from r²SCAN+rVV10's energies, in the same gap, has (+1/−1) at 2.24 eV.", "At a charge of +1, it has 4 Zn at 2.84 to 2.88 Å, where Te had 4 Zn at 2.64 Å.", "At a charge of −1 the extra electrons spread widely from each of the search's usual starting structures that settled in PBEsol, whose conduction band lies too low. So four distorted starting structures were relaxed again at a k-point where that band lies 0.15 eV higher. The lowest structure that kept those electrons localised was relaxed in r²SCAN+rVV10 at the usual k-point, and kept them there too.", "Another form of this crystal is 1 meV per atom lower, so this one may be unstable to a distortion that this supercell can't hold."], "on_the_method": {"known_error": "Twenty donors' levels were 0.13 eV from measured ones on average, but the eight deeper than 0.1 eV were 0.3 off and the worst 1.2."}}, "run_times": {"this_property": ["Our DFT code, r²SCAN single point, 2 runs (16 atoms): 14 s (27 k-points) and 42 s (162 k-points) on 4 vCPUs (AMD EPYC).", "Our DFT code, r²SCAN single point with band energies (16 atoms, 27 k-points, bands at 32 k-points): 18 s on 16 vCPUs (AMD EPYC).", "Our DFT code, r²SCAN single point with band energies (16 atoms, 27 k-points, bands at 3 k-points): 12 s on 4 vCPUs (AMD EPYC).", "Our DFT code, HSE06 single point with band energies (16 atoms, 27 k-points, bands at 1 k-point): 2.3 min on 16 vCPUs (Intel Xeon).", "Our DFT code, r²SCAN single point with band energies (16 atoms, 49 k-points, bands at 4 k-points): 15 s on 4 vCPUs (Intel Xeon).", "Our DFT code, r²SCAN DFPT Γ-point phonons, permittivity and Born charges with their ground state (16 atoms, 49 k-points, 200-point k-mesh for the density and further k-points of its own for the field's response): 2.6 min on 16 vCPUs (Intel Xeon).", "pydefect, finite-size charge corrections, 21 runs: 2 to 9 s each on 4 vCPUs (AMD EPYC), summing to 71 s.", "Its runs, timed or not, include those on the perfect crystal, and the semilocal search for the defect's structures."]}}